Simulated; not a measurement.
{"formula": "Cs2Pb2BrCl5", "space_group": "Amm2", "property": "refractive index and optical absorption", "method": {"name": "r²SCAN+rVV10 by independent particles, moved to HSE06's gap, without excitons, local fields, phonons or spin–orbit coupling", "program": "dft", "known_error": "In our tests on 54 crystals with direct gaps over 1.2 eV, it missed the refractive index measured below the gap by 3% on average, while Abbe numbers were about a quarter too high, and absorption near the edge was often only half the measured."}, "notes": ["If p, d or f levels of Pb form a band edge, spin–orbit coupling mixes them, which can shrink the spread between polarisations.", "The onsets share the error of HSE06's gap. In our tests on 56 compounds of Tl, Pb or Bi, HSE06 without spin–orbit coupling missed the measured gap by 0.5 eV on average, and was usually too wide.", "If this is a halide perovskite, its gap with the coupling is far too narrow: in our tests by 0.5 eV with germanium, and in static cubic cells by 1.1 to 2.1 with tin and 1.5 with lead.", "Coordinates of k are in the reciprocal axes of the conventional cell.", "The remaining notes are on the crystal's structure and ground state.", "Without spin–orbit coupling, the gap in r²SCAN+rVV10 of a halide of Tl or Pb is typically about 10% too narrow.", "With spin–orbit coupling a gap in r²SCAN+rVV10 is usually too narrow, so it needn't be nearer the real one than the gap without."], "caution": "Some of these results are doubtful; see the notes after them.", "structure": {"cell": {"a": 5.72, "b": 11.3, "c": 11.01}, "sites": [["Cs", "2a", 0, 0, 0], ["Cs", "2a", 0, 0, 0.4837], ["Pb", "4e", 0.5, 0.2416, 0.7277], ["Br", "2b", 0.5, 0, 0.2799], ["Cl", "2b", 0.5, 0, 0.6611], ["Cl", "4d", 0, 0.2419, 0.7267], ["Cl", "4e", 0.5, 0.1876, 0.9783]], "relaxed_in": "r²SCAN+rVV10", "starting_structure": "a calculated one, made by putting other elements into a structure from the Materials Project or the Crystallography Open Database and relaxing it with the learned potential PET-OMat"}, "values": {"refractive_index_at_long_wavelengths": 1.93, "electronic_permittivity": 3.73, "refractive_index_at_589_nm": 2.02, "refractive_index_at_589_nm_by_polarisation": {"along a": 2.04, "along b": 2.06, "along c": 1.98}, "birefringence_at_long_wavelengths": 0.058, "birefringence_at_589_nm": 0.082, "abbe_number": 12, "onset_of_direct_absorption_at_1_per_μm_eV": 2.98, "onset_above_band_gap_eV": 0.09, "onset_of_direct_absorption_at_10_per_μm_eV": 3.74, "direct_absorption_at_589_nm_per_μm": 0, "efficiency_of_an_ideal_solar_cell_0.5_μm_thick_by_direct_absorption_percent": 4.9}, "ground_state": {"method": "r²SCAN+rVV10", "program": "dft", "energy_above_hull_meV_per_atom": 18, "magnetic_order": "none"}, "notes_on_the_results": {"notes": ["Every transition is moved up by 0.36 eV, which makes the least direct gap 2.88 eV, as in HSE06. That is also its band gap.", "The transition across r²SCAN+rVV10's least direct gap, at the zone-boundary point k = (0.5, 0, 0), is allowed: its Kane energy 2|p|²/m is 2.98 eV, as a mean over polarisations (8.9 along a, 0.00 along b and 0.00 along c). Another strong transition lies only 0.10 eV higher, and isn't counted.", "Some polarisation reaches 1 per μm at 2.90 eV, and at 3.14 eV all of them do, a spread of 0.24 eV. By axis, it is first reached at 2.90 eV along a, 3.00 eV along b and 3.14 eV along c.", "Up to 10 eV, the mean ε₂, smoothed by 0.1 eV, has a peak of 4.0 at 5.9 eV.", "Sunlight (AM1.5G) offers 2.5 mA/cm² above the band gap of 2.88 eV, of which a film 500 nm thick on a mirror, with no reflection at its front, absorbs 2.1. With only the radiative loss of a perfect absorber with that gap, a film's efficiency would be 4.9%.", "Spin–orbit coupling, which is left out, narrows the least direct gap by 1.13 eV, and may move the onsets by as much. The absorption at 589 nm could then be much stronger. The Abbe number would be lower, with the edge so near to blue light. A solar cell's efficiency could be far from this one."]}, "run_times": {"this_property": ["HSE06 single point with band energies (10 atoms, 36 k-points, bands at 3 k-points): 15 s on 16 vCPUs (AMD EPYC).", "r²SCAN+rVV10 single point with independent-particle optics (10 atoms, 48 k-points, 12-point k-mesh for the optics, 105 bands, k·p interpolation between the k-points): 67 s on 4 vCPUs (Intel Xeon).", "r²SCAN+rVV10 single point with independent-particle optics (10 atoms, 48 k-points, 1 k-point for the optics, 25 empty bands): 48 s on 4 vCPUs (Intel Xeon).", "Together these used 12 vCPU-minutes."]}}